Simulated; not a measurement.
{"formula": "Ba4ZrRu3O12", "space_group": "R-3m", "property": "Bader charges", "method": {"name": "r²SCAN, with Bader's analysis of the density", "program": "our DFT code", "known_error": "In our tests on over 100 crystals, our DFT code's and VASP's mean charges of an element differed by 0.01 e in the median, and by about 0.3 e at most, in perchlorates, where our DFT code's match a calculation with all the electrons."}, "notes": ["Sites are numbered by element in the order of the structure's list, and are given only where an element's atoms differ by 0.05 e or more.", "A Bader charge is not an oxidation state: in a salt it's usually smaller, and in an alloy it also counts how the atoms share the space.", "Our own script averages the atoms' charges, and gives any maximum of the density on a bond between two like atoms of a non-metal or metalloid to those atoms.", "The remaining notes are on the crystal's structure and ground state.", "r²SCAN can choose the wrong magnetic order, or give one to a crystal that really has none."], "caution": "The crystal's structure or ground state is in some doubt; see the notes after the results.", "values": {"mean_charges_e": {"Ba": 1.62, "Zr": 2.61, "Ru": 1.74, "O": -1.19}, "charges_of_unlike_sites_e": {"Ru1": 1.52, "Ru2": 1.84, "O1": -1.12, "O2": -1.26}, "mean_basin_volumes_Å3": {"Ba": 22.3, "Zr": 9.8, "Ru": 10.3, "O": 12.6}}, "structure": {"cell": {"a": 5.809, "c": 28.89}, "sites": [["Ba", "6c", 0, 0, 0.129], ["Ba", "6c", 0, 0, 0.2865], ["Zr", "3a", 0, 0, 0], ["Ru", "3b", 0, 0, 0.5], ["Ru", "6c", 0, 0, 0.4127], ["O", "18h", 0.1553, 0.8447, 0.4556], ["O", "18h", 0.1633, 0.8367, 0.6256]], "relaxed_in": "r²SCAN", "starting_structure": "a calculated one from the Materials Project"}, "ground_state": {"method": "r²SCAN", "program": "our DFT code", "energy_above_hull_meV_per_atom": 0, "magnetic_order": "antiferromagnetic", "kind_of_order_is_decided_in_this_method": false}, "notes_on_the_results": {"notes": ["The remaining notes are on the crystal's structure and ground state.", "The magnetic order is undecided, since the states that were compared may fill their orbitals differently.", "Without a U, the gap in r²SCAN of a compound with moments on an open d shell can be several times too narrow.", "The ground state leaves out spin–orbit coupling, which is strong on Ru, and can change or remove the moments, and with them the order and any gap."]}, "run_times": {"this_property": ["Our DFT code, r²SCAN single point with Bader charges (40 atoms, 196 k-points, spin-polarised): 4.4 min on 16 vCPUs (AMD EPYC)."]}}